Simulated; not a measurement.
{"formula": "Ca2Zn2Ge3", "space_group": "Cmcm", "property": "optical response and colour of a metal", "method": {"name": "r²SCAN", "program": "dft", "known_error": "In our tests on 21 metals, its reflectance near 633 nm missed the measured one by 4 percentage points in the median, but by 19 to 28 in copper, TiN and AuAl₂, and in an earlier test by 38 in VN."}, "notes": ["The spectrum is that of independent particles, without local fields or spin–orbit coupling. The free electrons' damping isn't calculated, but taken as 0.1 eV. The transitions between bands are smeared by 0.1 eV, and their lifetimes, which would smooth peaks and dips, are left out.", "A reflectance is a flat surface's at normal incidence, and the colour is that of its mirror reflection in daylight. They and ε are means over polarisations. The film is free-standing and has that mean ε, and the sunlight is AM1.5G. The sphere is far smaller than the wavelength, and a value for a range is a mean over photon energy. The dip is the lowest clear local minimum from 390 to 750 nm, and its place is only rough.", "The lowest plasmon is taken as the first energy at which ε₁ rises through zero with an ε₂ under 2, or under 5 if that zero is sharp. The strongest peak of energy loss can lie far higher. Over 8 eV ε₁ often grazes zero, so the plasmon can be many eV wide, and another zero could have counted. Its energy hasn't been tested against measurement."], "values": {"unscreened_plasma_energy_of_free_electrons_eV": 2.8, "least_unscreened_plasma_energy_over_polarisations_eV": 1.99, "polarisation_of_plasmon_and_onset": "along a", "lowest_plasmon_eV": 14.05, "interband_onset_eV": null, "reflectance_percent": {"450 nm": 54, "550 nm": 51, "633 nm": 49, "650 nm": 50}, "permittivity_at_633_nm": {"ε1": 9.2, "ε2": 19}, "dip_in_reflectance": {"wavelength_nm": 620, "reflectance_percent": 49}, "interband_ε2": {"0.5 eV": 39, "0.75 eV": 20, "1 eV": 18, "1.25 eV": 19, "1.5 eV": 19, "2 eV": 19, "3 eV": 22, "5 eV": 6.1}, "colour_CIELAB": {"L*": 76, "a*": 0, "b*": -3, "C*": 3}, "sunlight_absorbed_by_an_opaque_piece_percent": 47, "daylight_through_a_10_nm_film_percent": 20, "width_of_hyperbolic_range_eV": 0.0, "absorption_of_a_small_sphere_in_water_um2_per_um3": {"400 to 700 nm": 11, "700 to 1350 nm": 5.4}, "mean_interband_ε2_from_800_to_2500_nm": 21}, "structure": {"cell": {"a": 4.524, "b": 18.486, "c": 6.776}, "sites": [["Ca", "4c", 0, 0.0493, 0.25], ["Ca", "4c", 0, 0.8466, 0.25], ["Zn", "8f", 0, 0.3098, 0.5597], ["Ge", "4c", 0, 0.2236, 0.25], ["Ge", "8f", 0, 0.4377, 0.0672]], "relaxed_in": "r²SCAN", "starting_structure": "a calculated one from the Alexandria database"}, "ground_state": {"method": "r²SCAN", "program": "dft", "energy_above_hull_meV_per_atom": 63, "magnetic_order": "none"}, "notes_on_the_results": {"notes": ["The free electrons' plasma energy is 2.80 eV (3.9 along a, 2.0 along b and 2.0 along c). The plasmon is given for light polarised along a, where the crystal conducts best. That polarisation's ε₁ first rises through zero at 1.74 eV, but with an ε₂ of 14 that is too damped to count as a plasmon. The lowest zero that is sharp, or has little loss, is the plasmon at 14.05 eV.", "Up to 8 eV, the mean ε₂ of the transitions between bands has a local peak of 23 at 2.6 eV. For light polarised along a, the ε₂ of the transitions between bands is already over 1 at 0.3 eV, the lowest energy that is looked at, so no onset is given. A clear window, in which it stays under 1 just above the plasmon, is looked for only where the plasmon lies under 5 eV.", "At 633 nm, depending on the polarisation, it reflects 46% along a, 53% along b and 49% along c, a contrast of 7 points.", "The absorption of a small sphere of it in water has no strong, clear peak between 0.5 and 5 eV, but rises to 82 μm² per μm³ by 5 eV. The sphere's plasmon needs ε₁ near −3.5 and a small ε₂.", "From 0.33 eV to 1.74 eV, ε₁ is negative for one polarisation and positive for another, and that is the widest of several such stretches. But to count as hyperbolic it has to be larger in size than ε₂ in both, and no such range is 0.05 eV wide. Within that stretch it comes nearest at 1.01 eV, where ε is −14 + 14i along a, 23 + 29i along b and 13 + 14i along c."]}, "run_times": {"this_property": ["r²SCAN single point with independent-particle optics (14 atoms, 240 k-points, 120-point k-mesh for the optics, 190 bands, k·p interpolation between the k-points): 3.1 min on 4 vCPUs (AMD EPYC)."]}}